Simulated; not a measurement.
{"formula": "CaMg(CO3)2", "space_group": "R-3", "property": "the elastic constants, and the bulk, shear and Young's moduli", "method": {"name": "small strains, starting from the crystal as relaxed in PBEsol", "program": "our DFT code", "run_in": "PBEsol", "as_run": ["Our DFT code strained the relaxed crystal, in PBEsol."], "by_quantity": ["bulk modulus: PBEsol, Hill's mean"], "in_general": "The cell is strained slightly along each independent direction, its atoms are relaxed, and the elastic constants are read from the stresses, in the ground state's own method and magnetic order. The moduli are Hill's means for a dense polycrystal at 0 K. They say how a perfect crystal gives at first, and nothing of when it yields or breaks. Our DFT code, VASP or ABINIT gives the forces and stresses, and our own scripts fit the constants to them. Outside our DFT code they also relax the atoms, and they correct VASP's stress for its cutoff."}, "notes": ["Our DFT code strained the relaxed crystal, in PBEsol."], "values": {"bulk_modulus_in_GPa": 95, "shear_modulus_in_GPa": 45, "Young's_modulus_in_GPa": 117}, "structure": {"cell": {"a": 4.812, "c": 15.891}, "sites": [["Ca", "3a", 0, 0, 0], ["Mg", "3b", 0, 0, 0.5], ["C", "6c", 0, 0, 0.2429], ["O", "18f", 0.0319, 0.2824, 0.244]], "relaxed_in": "PBEsol", "starting_structure": "a measured one from the Crystallography Open Database"}, "notes_on_the_results": {"notes": ["Elastic constants in GPa (atoms relaxed under strains of about 1%, x along a and y in the plane of a and b): C₁₁ = 202, C₁₂ = 70.1, C₁₃ = 60.4, C₃₃ = 110, C₄₄ = 40.2, C₁₄ = 19.6, C₁₅ = −12.1.", "A polycrystal, by Hill's mean: bulk modulus 94.9 GPa, shear modulus 45.2 GPa, Young's modulus 117 GPa, Poisson's ratio 0.29."]}, "run_times": {"this_calculation": ["Our DFT code, PBEsol relaxation in a fixed cell for the elastic constants, 4 runs (10 atoms, 196 k-points): from 9 s (4 steps) to 15 s (5 steps) on 16 vCPUs, summing to 52 s.", "Our DFT code, PBEsol relaxation in a fixed cell for the elastic constants (10 atoms, 196 k-points, 3 steps): 8 s on 4 vCPUs (Intel Xeon).", "Together these used 14 vCPU-minutes."]}}